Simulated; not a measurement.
{"formula": "Ga2SBr2", "space_group": "P2_1/m", "property": "electric field gradients and quadrupole couplings", "method": {"name": "r²SCAN+rVV10", "program": "dft", "known_error": "In our tests on 74 crystals, 83 quadrupole couplings of various elements lay typically 10% from the measured ones, and within 25% four times in five, though small ones can be far off."}, "notes": ["The gradients are for atoms at rest. Vzz is the tensor's principal value of largest size. A coupling is the size of eQVzz/h, for the isotope's tabulated quadrupole moment Q (Stone, IAEA, INDC(NDS)-0833, 2021). A site's number counts its element's sites in the structure's order.", "The remaining notes are on the crystal's structure and ground state.", "The gap in r²SCAN+rVV10 is typically 20 to 30% too narrow, by our tests."], "structure": {"cell": {"a": 6.872, "b": 6.543, "c": 6.914, "beta": 110.18}, "sites": [["Ga", "4f", 0.153, 0.0005, 0.1531], ["S", "2e", 0.6603, 0.25, 0.6604], ["Br", "2e", 0.0731, 0.25, 0.3926], ["Br", "2e", 0.3956, 0.25, 0.0759]], "relaxed_in": "r²SCAN+rVV10", "starting_structure": "a calculated one from the Alexandria database"}, "values": {"sites": {"Ga": {"Vzz_1e21_V_per_m2": -16.6, "asymmetry": 0.34, "isotope": "69Ga", "quadrupole_coupling_size_MHz": 68.5, "highest_NQR_line_MHz": 34.9}, "S": {"Vzz_1e21_V_per_m2": -13.0, "asymmetry": 0.45, "isotope": "33S", "quadrupole_coupling_size_MHz": 21.8, "highest_NQR_line_MHz": 11.3}, "Br1": {"Vzz_1e21_V_per_m2": -28.9, "asymmetry": 0.05, "Vzz_axis": "at 89° to its shortest bond (to Ga)", "isotope": "79Br", "quadrupole_coupling_size_MHz": 216, "highest_NQR_line_MHz": 108}, "Br2": {"Vzz_1e21_V_per_m2": -28.9, "asymmetry": 0.05, "Vzz_axis": "at 89° to its shortest bond (to Ga)", "isotope": "79Br", "quadrupole_coupling_size_MHz": 216, "highest_NQR_line_MHz": 108}}}, "ground_state": {"method": "r²SCAN+rVV10", "program": "dft", "energy_above_hull_meV_per_atom": 91, "magnetic_order": "none"}, "notes_on_the_results": {"notes": ["By Löwdin's projections, Br1's p orbital along the axis of Vzz holds 1.92 electrons, and the two across it 1.65 each on average; Br2's p orbital along the axis of Vzz holds 1.92 electrons, and the two across it 1.65 each on average. These counts move charge from anions to cations, so they compare only between sites with like neighbours, and to about 0.03 electron. In our tests such counts followed large changes of a gradient, but not always those of about 10%.", "The remaining notes are on the crystal's structure and ground state.", "The crystal's structure is within 0.1 Å of space group Cmcm.", "The crystal's relaxation began in space group P-1 with 10 atoms in the primitive cell, and ended within 0.03 Å of the higher symmetry of space group P2_1/m."]}, "run_times": {"this_property": ["r²SCAN+rVV10 single point with electric field gradients (10 atoms, 144 k-points): 12 s on 16 vCPUs (Intel Xeon).", "r²SCAN+rVV10 single point (10 atoms, 144 k-points): 41 s on 16 vCPUs (Intel Xeon).", "Together these used 14 vCPU-minutes."]}}